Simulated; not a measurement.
{"formula": "Ba3GeO5", "space_group": "I4/mcm", "property": "lattice thermal conductivity", "of": {"temperature_K": 300}, "method": {"name": "harmonic phonons by finite displacements in r²SCAN", "program": "Our DFT code for the forces and phonopy 4.13 for the interpolation, with our own scripts for the force constants and sums", "known_error": "In our tests of r²SCAN, 11 of 136 crystals with a measured structure had an imaginary mode, and in 7 crystals whose lowest mode was at 20i to 73i cm⁻¹, VASP's lay within 9 cm⁻¹ of it."}, "notes": ["Wavevectors q are in the reciprocal axes of the conventional cell.", "The remaining notes are on the crystal's structure and ground state.", "The gap in r²SCAN is typically 20 to 30% too narrow, by our tests."], "values": {"conductivity_W_per_m_K": null}, "structure": {"cell": {"a": 7.319, "c": 11.636}, "sites": [["Ba", "4a", 0, 0, 0.25], ["Ba", "8h", 0.1818, 0.6818, 0], ["Ge", "4b", 0, 0.5, 0.25], ["O", "4c", 0, 0, 0], ["O", "16l", 0.1348, 0.6348, 0.3424]], "relaxed_in": "r²SCAN", "starting_structure": "a calculated one from the Materials Project"}, "ground_state": {"method": "r²SCAN", "program": "our DFT code", "energy_above_hull_meV_per_atom": 0, "magnetic_order": "none"}, "notes_on_the_results": {"notes": ["No conductivity was calculated, since the Boltzmann equation needs every phonon to be real.", "There are imaginary modes at 3 of the 4 wavevectors that were calculated. The lowest calculated mode is 81i cm⁻¹ at the zone-boundary point q = (0, 0, 1). It has 92% of its kinetic energy on O. O moves furthest. So the crystal would distort at 0 K, unless zero-point motion prevents it. Heat can make such a structure stable, which harmonic phonons can't show."]}, "run_times": {"this_property": ["Our DFT code, r²SCAN single point (18 atoms, 4×4×4 k-mesh): 18 s on 4 vCPUs (AMD EPYC).", "Our DFT code, r²SCAN single point, 41 runs: from 8 s (18 atoms, 4×4×4 k-mesh) to 35 s (36 atoms, 32 k-points) on 16 vCPUs (AMD EPYC), summing to 15 min.", "Our DFT code, r²SCAN DFPT permittivity and Born charges with their ground state (18 atoms, 32 k-points, further k-points of its own for the field's response): 14 s on 16 vCPUs (AMD EPYC).", "phonopy, phonon spectrum and thermal properties from given force constants (18 atoms): 3 s on 4 vCPUs (AMD EPYC).", "phonopy, phonon density of states from given force constants (18 atoms): 2 s on 4 vCPUs (AMD EPYC).", "Together these used 4.2 vCPU-hours."]}}